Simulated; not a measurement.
{"formula": "Ca2NbMoO6", "space_group": "P2_1/c", "property": "a calculation that gave no result", "of": {"calculation": "magnetocrystalline anisotropy", "settings": {"functional": "r2SCAN", "self-consistent": false}}, "method": {"name": "magnetocrystalline anisotropy, for the crystal as relaxed in r²SCAN+U (U = 2.7 eV on Mo)", "program": "dft"}, "notes": ["The remaining notes are on the crystal's structure and ground state.", "A non-collinear magnetic order, of which none was calculated, may be lower.", "The gap in r²SCAN+U may be too narrow, but a U on Mo or W can also open a gap in a crystal that is really a metal.", "r²SCAN+U can choose the wrong magnetic order, or give one to a crystal that really has none."], "caution": "The crystal's structure or ground state is in some doubt; see the notes after the results.", "structure": {"cell": {"a": 5.483, "b": 5.678, "c": 9.6, "beta": 125.04}, "sites": [["Ca", "4e", 0.2392, 0.0534, 0.7522], ["Nb", "2a", 0, 0, 0], ["Mo", "2d", 0.5, 0, 0.5], ["O", "4e", 0.1351, 0.211, 0.4447], ["O", "4e", 0.2457, 0.6932, 0.4521], ["O", "4e", 0.3414, 0.0365, 0.2422]], "relaxed_in": "r²SCAN+U (U = 2.7 eV on Mo)", "starting_structure": "a guess, made by putting other elements into a known structure and scaling its cell"}, "ground_state": {"method": "r²SCAN+U", "program": "dft", "energy_above_hull_meV_per_atom": 0, "magnetic_order": "antiferromagnetic"}, "notes_on_the_results": {"notes": ["The anisotropy is not settled, since second variation couldn't be solved, and self-consistent runs alone aren't made for an order of so low a symmetry. The finest k-mesh has 75 points, with a smearing of 0.05 eV.", "The remaining notes are on the crystal's structure and ground state.", "In rougher runs, whose k-points may differ, another magnetic order lies only 0.5 meV per Mo above the one that is given, and has a gap in r²SCAN+U that is about 0.3 eV wider."]}, "run_times": {"this_calculation": ["r²SCAN single point with force-theorem magnetic anisotropy, stopped by an error (20 atoms, 40 k-points, spin-polarised): 36 s on 16 vCPUs (AMD EPYC).", "r²SCAN single point, 2 runs (20 atoms, spin-polarised): 19 s (40 k-points) and 28 s (75 k-points) on 16 vCPUs (AMD EPYC).", "pymatgen, Ewald sums of magnetic dipoles: 2 s on 4 vCPUs (AMD EPYC).", "Together these used 22 vCPU-minutes."]}}